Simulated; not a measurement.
{"formula": "HfCd", "space_group": "P4/nmm", "property": "relaxed structure and formation energy", "method": {"name": "r²SCAN", "program": "dft", "known_error": "On alloys and other crystals with few anions or none in our tests, it missed measured formation enthalpies by 0.05 eV per atom and volumes by 1.5% on average. Its competing phases and elements may have used one too. Put on one zero, their energies agreed within 0.13 meV per atom in nine of ten, but about one magnetic run in fifty ended in another state."}, "notes": ["A learned potential took the relaxation's first steps, and DFT finished it. No distortion of lower symmetry was looked for, except any that an order of spins or orbitals brings, so the crystal may be unstable against one.", "The values with spin–orbit coupling rest on a further run, with no atom moved. All the others leave it out.", "The hull is built from a list of measured and predicted phases of these elements, in the same method. Most of those were relaxed by a learned potential and then loosely by DFT, which in a few left the potential's cell as it was.", "In our tests the cohesive energies of 22 transition metals missed by 0.4 eV per atom on average, and a compound carries its elements' errors in proportion.", "The states at the Fermi level are averaged over about 0.1 eV.", "The formation energy is relative to hcp Hf and hcp Cd."], "structure": {"origin_choice": 2, "cell": {"a": 3.056, "c": 9.123}, "sites": [["Hf", "2c", 0.25, 0.25, 0.1191], ["Cd", "2c", 0.25, 0.25, 0.6218]], "relaxed_in": "r²SCAN", "before_relaxation": {"source": "a calculated one from the Materials Project", "space_group": "P4/nmm", "origin_choice": 2, "cell": {"a": 3.047, "c": 9.162}, "sites": [["Hf", "2c", 0.25, 0.25, 0.1184], ["Cd", "2c", 0.25, 0.25, 0.6225]]}}, "values": {"formation_energy_eV_per_atom": -0.096, "energy_above_hull_meV_per_atom": 0, "cohesive_energy_eV_per_atom": 3.81, "band_gap_eV": 0.0, "states_at_fermi_level_per_eV_per_atom": 0.5, "unenhanced_sommerfeld_coefficient_mJ_per_K2_per_mol_of_atoms": 1.19, "density_g_per_cm3": 11.34, "volume_Å3_per_atom": 21.29, "magnetic_order": "none", "formation_energy_with_spin_orbit_eV_per_atom": -0.094, "band_gap_with_spin_orbit_eV": 0.0, "states_at_fermi_level_with_spin_orbit_per_eV_per_atom": 0.51, "dimensions_of_bonding": 3, "is_polar": false, "nearest_neighbours_Å": {"Cd–Cd": 3.06, "Hf–Hf": 3.06}, "neighbours": {"Hf": "8 Hf at 3.06 Å and 4 Cd at 3.20 Å [cuboctahedron]", "Cd": "8 Cd (4 at 3.06 and 4 at 3.10 Å) and 4 Hf at 3.20 Å [cuboctahedron]"}, "lowest_mixture_of_other_formulas": [{"formula": "Hf3Cd4", "space_group": "I4/mmm", "share_of_atoms": 0.5, "formation_energy_eV_per_atom": -0.073, "structure_is_by_analogy": true}, {"formula": "Hf4Cd3", "space_group": "I4/mmm", "share_of_atoms": 0.5, "formation_energy_eV_per_atom": -0.093, "structure_is_by_analogy": true}], "energy_above_that_mixture_meV_per_atom": -13}, "notes_on_the_results": {"notes": ["Learned potentials relaxed some other structures of this formula and put them higher, and DFT didn't calculate them. The nearest is in space group Pm-3m, and is estimated to lie about 170 meV per atom higher.", "The relaxed crystal is itself among the listed phases, one from the Materials Project, and the Materials Project or the COD lists a sample in its space group.", "No lower state came from starting with parallel or opposed spins."]}, "run_times": {"relaxation_and_ground_state": ["r²SCAN single point, 11 runs: from 7 s (4 atoms, 384 k-points, light settings) to 18 s (8 atoms, 192 k-points, spin-polarised, light settings) on 4 vCPUs (AMD EPYC), summing to 2.0 min.", "r²SCAN relaxation (4 atoms, 432 k-points, 5 steps): 12 s on 4 vCPUs (AMD EPYC).", "r²SCAN relaxation (4 atoms, 2,420 k-points, 8 steps): 18 s on 16 vCPUs (AMD EPYC).", "r²SCAN single point with band energies (4 atoms, 486 k-points, bands at 234 k-points): 11 s on 4 vCPUs (AMD EPYC).", "r²SCAN single point with density of states (4 atoms, 1,600 k-points): 14 s on 4 vCPUs (AMD EPYC).", "r²SCAN+SOC single point with density of states (4 atoms, 1,600 k-points): 18 s on 16 vCPUs (AMD EPYC).", "Together these used 20 vCPU-minutes."]}}